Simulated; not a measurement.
{"formula": "ZnMnCrS4", "space_group": "Imma", "property": "plasma frequency and Fermi velocity", "method": {"name": "r²SCAN", "program": "The DFT code and BoltzTraP2 26.3.1", "known_error": "In our tests on 28 metals, its plasma frequencies missed the measured ones by 13% in the median and were mostly too high, most of all in the magnets Fe and FeSn, at 1.7 and 2.6 times the measured."}, "notes": ["BoltzTraP2 interpolated the bands from 140 irreducible k-points. The sums over the Fermi surface are at 300 K, without spin–orbit coupling. The plasma frequency is Drude's, unscreened. All electrons are taken to have one mean free path λ, which isn't calculated. Correlations that make electrons heavier are left out.", "These are the figures of the magnetic order that is given, and can change much with that order.", "The remaining notes are on the crystal's structure and ground state.", "Without a U, r²SCAN can turn an insulating sulfide or selenide with moments into a metal, as r²SCAN did GaV₄S₈ in our tests, though most such metals had no gap in HSE06 either.", "r²SCAN can give a metal moments that are too large, or that the real one lacks, and can choose the wrong order."], "structure": {"cell": {"a": 7.066, "b": 7.106, "c": 10.128}, "sites": [["Zn", "4e", 0, 0.25, 0.6284], ["Mn", "4c", 0.25, 0.25, 0.25], ["Cr", "4a", 0, 0, 0], ["S", "8h", 0, 0.016, 0.2375], ["S", "8i", 0.2312, 0.25, 0.0054]], "relaxed_in": "r²SCAN", "starting_structure": "a calculated one from the Alexandria database"}, "values": {"plasma_frequency_eV": 1.81, "rms_fermi_velocity_1e5_m_per_s": 2.88, "resistivity_times_mean_free_path_1e-16_ohm_m2": 47.6, "lowest_plasma_frequency_eV": 1.5, "highest_plasma_frequency_eV": 2.09, "resistivity_times_mean_free_path_along_best_axis_1e-16_ohm_m2": 38.4, "resistivity_times_mean_free_path_along_worst_axis_1e-16_ohm_m2": 67.9, "spin_polarisation_of_current_percent": 100}, "ground_state": {"method": "r²SCAN", "program": "dft", "energy_above_hull_meV_per_atom": 26, "magnetic_order": "ferromagnetic"}, "notes_on_the_results": {"notes": ["The plasma frequency is 2.09 eV along b, 1.77 along c and 1.50 along a, with a root mean square of 1.81.", "The resistivity times λ is 38.4 × 10⁻¹⁶ Ω m² along b, 44.8 along c and 67.9 along a, with a harmonic mean of 47.6.", "The mean plasma frequency is 1.81 eV for the majority spin and 0.01 eV for the minority spin, which add in squares. In these sums the two spins have 0.27 and 0.00 states per eV and atom. With one relaxation time, the current's spin polarisation is 100%, in favour of the majority spin."]}, "run_times": {"this_property": ["r²SCAN single point with band energies, 3 runs (14 atoms, 7×7×7 k-mesh, spin-polarised): from 29 s (bands at 58 k-points) to 34 s (bands at 320 k-points) on 16 vCPUs (AMD EPYC), summing to 97 s.", "BoltzTraP2, band interpolation and Boltzmann transport, 2 runs (14 atoms, 5 bands): 4 s (140 irreducible k-points) and 5 s (58 irreducible k-points) on 4 vCPUs (AMD EPYC).", "Together these used 26 vCPU-minutes."]}}